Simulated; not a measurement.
{"formula": "MgTiIrPt", "space_group": "F-43m", "property": "Bader charges", "method": {"name": "r²SCAN, with Bader's analysis of the density", "program": "our DFT code", "known_error": "In our tests on over 100 crystals, our DFT code's and VASP's mean charges of an element differed by 0.01 e in the median, and by about 0.3 e at most, in perchlorates, where our DFT code's match a calculation with all the electrons."}, "notes": ["A Bader charge is not an oxidation state: in a salt it's usually smaller, and in an alloy it also counts how the atoms share the space.", "Our own script averages the atoms' charges, and gives any maximum of the density on a bond between two like atoms of a non-metal or metalloid to those atoms.", "Electrons between the atoms, as in an electride, count as an atom's unless the density has a maximum there.", "The values leave out spin–orbit coupling."], "values": {"mean_charges_e": {"Mg": 1.62, "Ti": 1.62, "Ir": -1.66, "Pt": -1.58}, "mean_basin_volumes_Å3": {"Mg": 4.8, "Ti": 9.0, "Ir": 23.6, "Pt": 23.0}}, "structure": {"cell": {"a": 6.229}, "sites": [["Mg", "4a", 0, 0, 0], ["Ti", "4b", 0.5, 0.5, 0.5], ["Ir", "4c", 0.25, 0.25, 0.25], ["Pt", "4d", 0.75, 0.75, 0.75]], "relaxed_in": "r²SCAN", "starting_structure": "a calculated one from the Alexandria database"}, "ground_state": {"method": "r²SCAN", "program": "our DFT code", "energy_above_hull_meV_per_atom": 94, "magnetic_order": "none"}, "run_times": {"this_property": ["Our DFT code, r²SCAN single point with Bader charges (4 atoms, 15×15×15 k-mesh): 18 s on 4 vCPUs (Intel Xeon)."]}}